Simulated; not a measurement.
{"formula": "Pr2Hf2O5S2", "space_group": "I4/mmm", "property": "orbital make-up of the electronic states", "method": {"name": "r²SCAN, with Löwdin's projections of the states", "program": "our DFT code", "known_error": "In our tests on 61 crystals, our DFT code and VASP agreed within 0.05 eV on a centre and 1 point on a share nine times in ten, but another choice of orbitals often changes a share by 10 to 60% of itself, and typically moves a centre by 0.1 eV, or by 0.3 for an early metal's d and 0.7 for a metal's p."}, "notes": ["Our DFT code projects the states on free atoms' orbitals, made orthogonal by Löwdin's method, and our own script averages over energy, so counts and shares are approximate.", "A shell's centre is the mean energy of the middle 80% of its filled states, over all its element's atoms, and its marks are the means around their 10% and 90% points. Its count includes its share of the bonds, so a formally empty shell has one too.", "What a shell has below the lowest energy that is counted, as in the 2s bands of N, O and F, is left out, so its count can be short.", "Energies are from the valence-band top, and states are counted down to −12 eV. A shell may have gaps between its marks, so its centre is a mean and needn't be a level. Weight in a distant band can pull a mark far out, and the centre too.", "The shares of the highest filled and the lowest empty state are means over any states that are degenerate with them. Those within 0.3 eV can differ, since a flatter band nearby can outweigh that state.", "The rest of the states lies in shells that aren't named, such as most elements' outer s, or in no orbital, as between the atoms. Most metals' empty p shells aren't projected on, so their neighbours' counts and shares take in part of that weight.", "The d shell of Pr is wide enough to take in part of the neighbours' states, so its weight in the filled states can be too high.", "These states are calculated without spin–orbit coupling, which would split Hf 5d.", "The remaining notes are on the crystal's structure and ground state.", "Pr is calculated as trivalent, with its 4f electrons held in the core, so their moment and levels are left out. Its PAW file is pslibrary's, regenerated with an added f projector that was set by agreement with VASP.", "Pr's filled 4f level can really lie above the anions' bands, and narrow the gap greatly.", "The gap in r²SCAN is usually too narrow, unless a real 4f level lies inside it.", "The ground state's values with spin–orbit coupling are our DFT code's without it, plus the changes that VASP finds in r²SCAN, since our DFT code can't add it with our PAW files that hold 4f electrons in the core."], "values": {"filled_shells": {"Pr 5d": {"electrons_per_atom": 1.5, "centre_eV": -3.11, "lower_mark_eV": -8.9, "upper_mark_eV": -1.0}, "Hf 5d": {"electrons_per_atom": 1.7, "centre_eV": -4.22, "lower_mark_eV": -5.0, "upper_mark_eV": -2.7}, "O 2p": {"electrons_per_atom": 4.9, "centre_eV": -3.41, "lower_mark_eV": -4.9, "upper_mark_eV": -1.9}, "S 3p": {"electrons_per_atom": 4.7, "centre_eV": -1.46, "lower_mark_eV": -3.2, "upper_mark_eV": -0.5}}, "shares_within_0.3_eV_of_the_valence_band_top_percent": {"S 3p": 83, "O 2p": 9, "Pr 5d": 3, "Hf 5d": 1, "the rest": 4}, "shares_within_0.3_eV_of_the_conduction_band_bottom_percent": {"Pr 5d": 74, "O 2p": 10, "Hf 5d": 2, "S 3p": 2, "the rest": 13}, "shares_of_the_highest_filled_state_percent": {"S 3p": 91, "O 2p": 5, "Pr 5d": 1, "the rest": 2}, "shares_of_the_lowest_empty_state_percent": {"Pr 5d": 75, "O 2p": 10, "Hf 5d": 2, "the rest": 13}}, "structure": {"cell": {"a": 4.001, "c": 24.043}, "sites": [["Pr", "4e", 0, 0, 0.3297], ["Hf", "4e", 0, 0, 0.0805], ["O", "2a", 0, 0, 0], ["O", "8g", 0, 0.5, 0.1028], ["S", "4e", 0, 0, 0.2048]], "relaxed_in": "r²SCAN", "starting_structure": "a calculated one from the Alexandria database"}, "ground_state": {"method": "r²SCAN", "program": "our DFT code", "energy_above_hull_meV_per_atom": 0, "magnetic_order_without_4f_moments": "none"}, "run_times": {"this_property": ["Our DFT code, r²SCAN single point with density of states (11 atoms, 7×7×7 k-mesh, 14×14×14 k-mesh for the density of states): 16 s on 16 vCPUs (AMD EPYC)."]}}